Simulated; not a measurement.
{"formula": "Fe2TaS3", "space_group": "P2_1/m", "property": "relaxed structure and formation energy", "method": {"name": "r²SCAN+rVV10", "program": "dft", "known_error": "On layered crystals in our tests, it missed measured formation enthalpies by 0.08 eV per atom and volumes by 1.9% on average. Its competing phases and elements may have used any of our builds. Put on one zero, their energies agreed within 0.13 meV per atom in nine of ten, but about one magnetic run in fifty ended in another state."}, "notes": ["The values with spin–orbit coupling rest on a further run, with no atom moved and the spins started along c. All the others leave it out.", "The hull is built from a list of measured and predicted phases of these elements, in the same method. Most of those were relaxed by a learned potential and then loosely by DFT, which in a few left the potential's cell as it was.", "In our tests the cohesive energies of 22 transition metals missed by 0.4 eV per atom on average, and a compound carries its elements' errors in proportion.", "The states at the Fermi level are averaged over about 0.1 eV.", "A label such as Fe1 counts that element's sites, in the structure's order.", "The formation energy is relative to ferromagnetic bcc Fe, bcc Ta and orthorhombic S₈.", "Our list of phases has no other structure of this formula, so none was compared.", "Without a U, r²SCAN+rVV10 can turn an insulating sulfide or selenide with moments into a metal, as r²SCAN did GaV₄S₈ in our tests, though most such metals had no gap in HSE06 either.", "r²SCAN+rVV10 can give a metal moments that are too large, or that the real one lacks, and can choose the wrong order.", "r²SCAN puts the magnetic metals Cr, Fe and Co too low in energy beside many of their compounds, so this crystal's energy above the hull may be too high."], "caution": "Some of these results are doubtful; see the notes after them.", "structure": {"cell": {"a": 6.927, "b": 3.376, "c": 9.422, "beta": 99.92}, "sites": [["Fe", "2e", 0.0548, 0.25, 0.4271], ["Fe", "2e", 0.5964, 0.25, 0.0838], ["Ta", "2e", 0.2545, 0.25, 0.7124], ["S", "2e", 0.5877, 0.25, 0.8336], ["S", "2e", 0.7149, 0.25, 0.4849], ["S", "2e", 0.9299, 0.25, 0.176]], "relaxed_in": "r²SCAN+rVV10", "before_relaxation": {"source": "a guess, made by putting other elements into a known structure and scaling its cell", "space_group": "P2_1/m", "cell": {"a": 7.373, "b": 3.353, "c": 9.807, "beta": 106.17}, "sites": [["Fe", "2e", 0.0435, 0.25, 0.4316], ["Fe", "2e", 0.5961, 0.25, 0.0844], ["Ta", "2e", 0.238, 0.25, 0.7125], ["S", "2e", 0.5748, 0.25, 0.8318], ["S", "2e", 0.7176, 0.25, 0.4731], ["S", "2e", 0.9266, 0.25, 0.1791]]}}, "values": {"formation_energy_eV_per_atom": -0.675, "energy_above_hull_meV_per_atom": 158, "cohesive_energy_eV_per_atom": 5.24, "band_gap_eV": 0.0, "states_at_fermi_level_per_eV_per_atom": 0.22, "unenhanced_sommerfeld_coefficient_mJ_per_K2_per_mol_of_atoms": 0.52, "density_g_per_cm3": 5.95, "volume_Å3_per_atom": 18.09, "magnetic_order": "ferrimagnetic", "kind_of_order_is_decided_in_this_method": false, "net_moment_μB_per_formula_unit": 4.95, "formation_energy_with_spin_orbit_eV_per_atom": -0.672, "band_gap_with_spin_orbit_eV": 0.0, "states_at_fermi_level_with_spin_orbit_per_eV_per_atom": 0.23, "dimensions_of_bonding": 2, "is_polar": false, "nearest_neighbours_Å": {"Fe–S": 2.32, "Ta–S": 2.39}, "neighbours": {"Fe1": "4 S (2 at 2.37, 1 at 2.38 and 1 at 2.51 Å), 2 Fe at 2.38 Å and 3 Ta (1 at 2.80 and 2 at 2.86 Å)", "Fe2": "4 S (1 at 2.32, 2 at 2.33 and 1 at 2.35 Å), 2 Fe at 2.53 Å and 2 Ta at 2.63 Å [FeS₄ tetrahedron, angles 93 to 116°]", "Ta": "5 S (1 at 2.39, 2 at 2.46 and 2 at 2.55 Å), 5 Fe (2 at 2.63, 1 at 2.80 and 2 at 2.86 Å) and 2 Ta at 3.38 Å", "S1": "3 Fe (2 at 2.33 and 1 at 2.35 Å) and 1 Ta at 2.39 Å", "S2": "3 Fe (2 at 2.37 and 1 at 2.51 Å) and 2 Ta at 2.55 Å", "S3": "2 Fe at 2.32 and 2.38 Å and 2 Ta at 2.46 Å"}, "lowest_mixture_of_other_formulas": [{"formula": "FeTa3S6", "space_group": "P6_322", "share_of_atoms": 0.556, "formation_energy_eV_per_atom": -1.179, "structure_is_from": "the Materials Project"}, {"formula": "FeS", "space_group": "P4/nmm", "share_of_atoms": 0.333, "formation_energy_eV_per_atom": -0.532, "structure_is_from": "the Materials Project"}, {"formula": "Fe", "share_of_atoms": 0.111}], "energy_above_that_mixture_meV_per_atom": 158}, "notes_on_the_results": {"notes": ["DFT reaches this structure both by itself and after a learned potential has taken the relaxation's first steps. No distortion of lower symmetry was looked for, except any that an order of spins or orbitals brings, so the crystal may be unstable against one.", "Through its 4 S, Fe1 shares edges with 2 Fe and 3 Ta, and corners with 3 Fe (Fe–S–Fe 91 to 123°) and 2 Ta. Through its 4 S, Fe2 shares edges with 2 Fe and 2 Ta, and corners with 3 Fe (Fe–S–Fe 93 to 123°) and 1 Ta. Through its 5 S, Ta shares edges with 5 Fe and 2 Ta, and corners with 3 Fe.", "The strongest bonds, judged by their lengths, form layers, and the shortest contact between those is S–S at 3.48 Å.", "The magnetic order is undecided, since the lowest states are too close to rank with confidence.", "It has no gap, as the valence and conduction bands overlap, by at least 0.40 eV.", "With spin–orbit coupling it has no gap, as the valence and conduction bands, of both spins together, overlap by at least 0.39 eV. Without it there is none, as they overlap by at least 0.40 eV. The two overlaps come from different k-points, so a change in them needn't all be the coupling's."]}, "run_times": {"relaxation_and_ground_state": ["The learned potential PET-OMat, first guess at the structure, which DFT may not use (12 atoms): 18 s on 4 vCPUs (AMD EPYC).", "r²SCAN+rVV10 single point, 2 runs (12 atoms): 15 s (140 k-points, light settings) and 18 s (48 k-points, spin-polarised) on 4 vCPUs (AMD EPYC).", "r²SCAN+rVV10 single point, 32 runs (spin-polarised, light settings): from 6 s (12 atoms, 144 k-points) to 25 s (24 atoms, 100 k-points) on 16 vCPUs (AMD EPYC), summing to 7.0 min.", "r²SCAN+rVV10 relaxation, 13 runs (spin-polarised): from 8 s (12 atoms, 72 k-points, 2 steps) to 2.2 min (24 atoms, 100 k-points, 10 steps) on 16 vCPUs (AMD EPYC), summing to 10 min.", "r²SCAN+rVV10 single point (12 atoms, 48 k-points, spin-polarised): 55 s on 4 vCPUs (AMD EPYC).", "r²SCAN+rVV10 single point, 3 runs (12 atoms, spin-polarised, light settings): from 17 s (144 k-points) to 19 s (140 k-points) on 16 vCPUs (AMD EPYC), summing to 54 s.", "r²SCAN+rVV10 single point with band energies, 3 runs (12 atoms, 432 k-points, spin-polarised): from 26 s (bands at 30 k-points) to 32 s (bands at 296 k-points) on 16 vCPUs (AMD EPYC), summing to 84 s.", "r²SCAN+rVV10 single point with density of states (12 atoms, 108 k-points, 864-point k-mesh for the density of states, spin-polarised): 19 s on 16 vCPUs (AMD EPYC).", "r²SCAN+rVV10+SOC single point with density of states (12 atoms, 108 k-points, 864-point k-mesh for the density of states): 88 s on 16 vCPUs (AMD EPYC).", "r²SCAN+rVV10+SOC single point with band energies (12 atoms, 108 k-points, bands at 19 k-points): 27 s on 16 vCPUs (AMD EPYC).", "Together these used 5.9 vCPU-hours."]}}